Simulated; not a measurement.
{"formula": "LuScO3", "space_group": "Pnma", "property": "Seebeck coefficient against doping and temperature", "of": {"carriers": "electrons"}, "method": {"name": "Boltzmann equation at a constant relaxation time, on r²SCAN's bands with spin–orbit coupling", "program": "The DFT code and BoltzTraP2 26.3.1", "known_error": "In our only tests with gaps over 1 eV in r²SCAN, on three oxides and TiCoSb, whose gaps reach 2.2 eV, it fell short of all 14 measured coefficients, typically by a third."}, "notes": ["BoltzTraP2 interpolated the bands from 139 k-points that symmetry leaves distinct, and misses further points near the edges by about 2 meV.", "Each mass is that of one parabolic band with as many electrons and the same conductivity or Seebeck coefficient.", "The values without an axis are for grains of all orientations side by side.", "While one sign of carrier conducts, the coefficient depends on how the relaxation time changes with energy, and not on its length. The second set of values has scattering in proportion to the density of states, which in doped crystals missed measurements by more, nearly always falling short, and sometimes had the wrong sign.", "Doping only moves the Fermi level in the static crystal's bands, which is crude at 10²¹ per cm³. Phonon drag and polarons are left out, and whether the crystal can be so doped or so heated isn't calculated.", "The remaining notes are on the crystal's structure and ground state.", "The gap in r²SCAN is typically 20 to 30% too narrow, by our tests."], "caution": "Some of these results are doubtful; see the notes after them.", "structure": {"cell": {"a": 5.647, "b": 7.896, "c": 5.338}, "sites": [["Lu", "4c", 0.0639, 0.25, 0.4772], ["Sc", "4a", 0, 0, 0], ["O", "4c", 0.4362, 0.25, 0.6392], ["O", "8d", 0.1922, 0.5729, 0.6887]], "relaxed_in": "r²SCAN", "starting_structure": "a calculated one from the Materials Project"}, "values": {"net_doping_per_cm3": [1e+18, 1e+19, 1e+20, 1e+21], "seebeck_coefficient_microvolt_per_K": {"300 K": [-714, -516, -323, -161], "600 K": [-830, -632, -434, -244], "900 K": [-871, -673, -475, -278]}, "seebeck_coefficient_with_scattering_by_density_of_states_microvolt_per_K": {"300 K": [-609, -411, -219, -66], "600 K": [-739, -541, -345, -165], "900 K": [-813, -615, -418, -228]}, "seebeck_coefficient_by_axis_microvolt_per_K": {"a": {"300 K": [-710, -512, -319, -160], "600 K": [-835, -637, -440, -251], "900 K": [-879, -681, -483, -287]}, "b": {"300 K": [-723, -525, -332, -162], "600 K": [-815, -616, -418, -224], "900 K": [-846, -648, -450, -251]}, "c": {"300 K": [-711, -513, -320, -161], "600 K": [-836, -637, -440, -251], "900 K": [-879, -681, -483, -286]}}, "conductivity_over_relaxation_time_1e18_per_ohm_m_s": {"300 K": [0.01, 0.1, 1.0, 8.8], "600 K": [0.0074, 0.074, 0.74, 6.9], "900 K": [0.0059, 0.059, 0.59, 5.7]}, "conductivity_over_relaxation_time_by_axis_1e18_per_ohm_m_s": {"a": {"300 K": [0.011, 0.11, 1.1, 8.9], "600 K": [0.0077, 0.077, 0.76, 7.2], "900 K": [0.0064, 0.064, 0.63, 6.2]}, "b": {"300 K": [0.0084, 0.084, 0.83, 7.6], "600 K": [0.0059, 0.059, 0.58, 5.5], "900 K": [0.0043, 0.043, 0.43, 4.0]}, "c": {"300 K": [0.012, 0.12, 1.2, 10], "600 K": [0.0087, 0.087, 0.86, 8.1], "900 K": [0.0072, 0.072, 0.72, 7.0]}}, "fermi_level_above_the_conduction_band_bottom_eV": {"300 K": [-0.14, -0.08, -0.02, 0.06], "600 K": [-0.36, -0.25, -0.12, 0.0], "900 K": [-0.61, -0.43, -0.25, -0.07]}, "conductivity_mass_in_electron_masses": {"300 K": [2.7, 2.7, 2.8, 3.2], "600 K": [3.8, 3.8, 3.8, 4.1], "900 K": [4.7, 4.7, 4.8, 4.9]}, "seebeck_mass_in_electron_masses": {"300 K": [5.5, 5.5, 5.7, 6.8], "600 K": [6.8, 6.8, 6.8, 7.0], "900 K": [6.2, 6.2, 6.2, 6.1]}, "highest_power_factor_over_relaxation_time_1e10_W_per_m_K2_s": {"300 K": 23, "600 K": 41, "900 K": 44}, "doping_at_that_power_factor_per_cm3": {"300 K": 1e+21, "600 K": 1e+21, "900 K": 1e+21}, "seebeck_coefficient_at_that_power_factor_microvolt_per_K": {"300 K": -161, "600 K": -244, "900 K": -278}, "gap_of_these_bands_eV": 5.15}, "ground_state": {"method": "r²SCAN", "program": "dft", "energy_above_hull_meV_per_atom": 43, "magnetic_order": "none"}, "notes_on_the_results": {"notes": ["The bands have a gap of 5.15 eV, against a gap of 5.18 eV without spin–orbit coupling.", "Within 0.3 eV of their bottom, the conduction bands have minima at the zone-boundary point k = (0.5, 0, 0.5) (one valley, shared by 2 bands), at Γ (one valley, 0.04 eV higher), at Γ (one valley, 0.10 eV higher), at a point near k = (0.39, 0, 0.37) (4 valleys, 0.12 eV higher) and further off at other points. Here k is in the reciprocal axes of the conventional cell. Valleys with a barrier of under 15 meV between them count as one.", "The highest power factor is sought among the dopings of 10¹⁷ to 10²¹ per cm³ that give the coefficient the carriers' own sign, and leave the Fermi level within 0.5 eV of the gap. At 300, 600 and 900 K it is still rising at one of those limits."]}, "run_times": {"this_property": ["r²SCAN+SOC single point with band energies, 2 runs (20 atoms, 36 k-points): 29 s (bands at 42 k-points) and 68 s (bands at 129 k-points) on 16 vCPUs (AMD EPYC).", "BoltzTraP2, band interpolation and Boltzmann transport (20 atoms, 37 bands, 139 irreducible k-points): 8 s on 4 vCPUs (AMD EPYC).", "BoltzTraP2, band interpolation and search for valleys (20 atoms, 37 bands, 139 irreducible k-points): 2 s on 4 vCPUs (AMD EPYC).", "Together these used 27 vCPU-minutes."]}}